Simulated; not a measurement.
{"material": "amorphous Zn₆₇Ge₂₅In₈ oxide", "nominal_atomic_percent": {"Ge": 10.92, "In": 3.49, "O": 56.33, "Zn": 29.26}, "how_its_cells_were_made": "The learned potential PET-MAD-S 1.6 cooled 6 melts of about 103 atoms (starting temperature 2800 to 3700 K) at 61 to 81 K/ps, with its pressure corrected to DFT's, to 45% of their starting temperature, and then to 300 K in a few ps. VASP, in r²SCAN+rVV10 without spin, then relaxed each glass's atoms and volume at 0 K. Springs kept the hot anions from pairing. So fast a quench leaves more disorder than a real glass has, and the composition may really crystallise or unmix.", "cell": "Number 2 of 6. One cell's values scatter about the glass's.", "atoms_in_the_cell": {"Ge": 11, "In": 4, "O": 58, "Zn": 30}, "structure": {"method": "A learned potential's quench, last relaxed in r²SCAN+rVV10 by our DFT code.", "cubic_cell_side_angstrom": 11.115, "positions_angstrom": {"Ge": [[4.9, 4.55, 4.13], [4.92, 6.66, 8.36], [8.32, 0.31, 8.0], [8.57, 6.87, 7.0], [10.8, 9.93, 1.74], [8.29, 2.9, 10.39], [4.25, 5.42, 0.89], [0.43, 8.21, 6.99], [5.69, 1.15, 10.88], [9.09, 7.43, 1.54], [4.27, 9.99, 3.87]], "In": [[2.03, 5.29, 9.65], [8.36, 10.21, 10.64], [0.42, 0.22, 7.38], [10.04, 4.23, 1.63]], "O": [[10.18, 5.65, 4.0], [2.26, 10.45, 7.96], [6.85, 0.14, 7.1], [4.81, 8.33, 4.06], [2.77, 2.09, 3.62], [3.43, 9.97, 2.34], [1.56, 4.64, 5.76], [8.31, 3.55, 8.74], [10.27, 7.08, 6.5], [1.72, 1.37, 0.45], [4.53, 7.14, 6.69], [8.88, 8.17, 11.07], [0.56, 10.9, 2.92], [0.53, 3.39, 2.61], [0.69, 9.11, 0.55], [4.77, 9.67, 7.99], [6.81, 2.43, 0.17], [5.05, 4.55, 2.23], [5.86, 5.16, 8.33], [7.41, 8.03, 6.4], [11.1, 0.01, 9.4], [3.31, 5.39, 3.99], [2.46, 3.47, 8.64], [6.25, 5.65, 4.45], [9.9, 2.73, 0.06], [8.26, 1.07, 9.64], [0.37, 8.36, 8.73], [4.53, 1.32, 1.08], [8.24, 5.39, 6.12], [5.73, 5.77, 0.07], [7.73, 6.74, 2.32], [1.18, 1.65, 6.15], [8.26, 4.67, 11.09], [3.01, 10.23, 5.12], [8.42, 9.74, 8.59], [4.56, 4.42, 6.02], [1.96, 7.6, 6.41], [10.44, 6.3, 1.39], [10.52, 4.01, 7.23], [8.23, 3.98, 2.73], [4.23, 1.54, 6.65], [1.6, 8.05, 3.29], [3.36, 6.83, 1.4], [6.24, 10.57, 10.78], [7.36, 2.75, 5.96], [3.09, 4.35, 0.1], [5.38, 0.21, 4.07], [0.08, 5.64, 9.89], [3.17, 9.59, 10.72], [9.85, 8.68, 2.6], [6.03, 7.74, 9.21], [5.56, 2.89, 4.07], [9.57, 1.01, 7.04], [3.38, 6.71, 9.16], [4.53, 1.56, 9.59], [8.71, 6.54, 8.72], [9.7, 11.01, 0.89], [0.14, 9.67, 6.04]], "Zn": [[3.97, 0.31, 8.14], [3.36, 7.22, 3.34], [1.18, 3.26, 7.13], [3.08, 11.11, 0.81], [10.28, 7.4, 9.89], [8.24, 5.71, 3.99], [3.27, 9.03, 6.91], [1.8, 3.87, 3.97], [7.53, 3.03, 4.12], [4.58, 1.73, 2.92], [6.62, 9.27, 7.71], [3.96, 3.26, 7.42], [5.96, 1.25, 5.77], [4.85, 9.17, 9.94], [3.0, 5.93, 6.0], [1.25, 1.61, 2.41], [6.95, 4.95, 1.48], [0.17, 6.91, 3.19], [1.23, 9.67, 4.36], [1.44, 9.8, 9.72], [2.82, 1.15, 5.34], [7.14, 5.81, 9.81], [10.97, 1.18, 10.84], [9.84, 4.77, 8.9], [9.0, 2.88, 6.96], [2.44, 8.52, 1.18], [6.52, 4.49, 6.6], [5.93, 7.37, 5.3], [10.78, 5.2, 5.72], [3.0, 2.49, 10.54]]}}, "density": {"method": "The volume that VASP's r²SCAN+rVV10 gave after the learned potential's quench.", "known_error": "It was 4% from the measured density (root mean square) in 45 oxide glasses and dense films.", "g_per_cm3": 5.02}, "thermal_conductivity": {"method": "Calculated by the harmonic theory of Allen and Feldman, in r²SCAN+rVV10 without spin, by our plane-wave PAW DFT code. That relaxed the cell's atoms again at its volume, to 0.003 eV/Å, and found its force constants by perturbation theory, at 500 eV and Γ. They were interpolated to 4×4×4 wavevectors, with the long-ranged forces of the Born charges. A mode's diffusivity sums its couplings to the others by the heat flux, and we gave that sum's delta function a Gaussian's standard deviation of 0.95 meV, which is four spacings of the lower half of the modes. The modes have Bose–Einstein statistics, and the structure is frozen at every temperature. Anharmonicity, the long free paths of sound waves, any electrons' heat and a film's interfaces are left out.", "known_error": "It usually reads low, and it failed its check on films. For about 55 bulk oxide glasses at room temperature, it gave a median 0.8 of the measured value, and 0.65 to 1.1 for eight in ten. About a quarter of those were measured as diffusivities, which we multiplied by our own heat capacities. For 19 oxide and nitride films the median was 0.8 too, but that range was 0.5 to 1.6, and it predicted the changes between one laboratory's films no better than assuming none. In–Zn and In–Ga–Zn oxides read 0.45 to 0.75, and no oxide of Hf or Zr could be checked. Other temperatures are nearly unchecked, and the cold values can be much lower still, as Si₃N₄'s was at 100 K.", "at_300_k_w_per_m_k": 0.655, "along_x_y_and_z_at_300_k_w_per_m_k": [0.679, 0.632, 0.654], "by_temperature_w_per_m_k": {"100 K": 0.403, "150 K": 0.51, "200 K": 0.578, "250 K": 0.624, "300 K": 0.655, "400 K": 0.693, "500 K": 0.714, "600 K": 0.727}}, "dielectric_response": {"method": "Perturbation theory in r²SCAN+rVV10 by our DFT code, on a shifted 2×2×2 mesh, with the ions' part from the harmonic modes at Γ. One soft mode can dominate that part in a cell.", "known_error": "These weren't themselves checked against measurements. In 356 oxide cells both constants were a median 2% above those of a method in VASP, whose static constant erred by about 25% against measured oxides. That one was 1.6 to 1.8 times too high for five of nine films with much La or Zr, and only 0.4 to 0.6 of the four highest measured constants, those of Nb₂O₅, SrTa₂O₆, LaLuO₃ and a bismuth borate.", "electronic_dielectric_constant": 3.6, "static_dielectric_constant": 9.94, "mean_born_charges_e": {"Ge": 3.25, "In": 3.1, "O": -1.91, "Zn": 2.08}}, "run_times": ["r²SCAN+rVV10 relaxation, perturbation theory with a field and Allen–Feldman sums in our DFT code (103 atoms): 842 s on 16 vCPUs (AMD EPYC)."]}